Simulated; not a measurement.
{"formula": "Gd2NpN4", "space_group": "Pbam", "property": "magnetic ground state among collinear orders", "method": {"name": "r²SCAN", "program": "dft", "known_error": "On compounds of Ce, Yb and the actinides in our tests, it told rightly whether a magnet has a net moment or is an antiferromagnet in 29 of 41, and gave moments to 30 of 43 that have no magnetic order."}, "notes": ["The moments are spins alone, and a site's is that within a sphere whose radius is about 0.4 of its atom's shortest bond.", "A label such as N2 counts that element's sites, in the structure's order.", "The values with spin–orbit coupling rest on a further run, with no atom moved and the spins started along c. All the others leave it out. A small change in an actinide's spin doesn't show that the coupling matters little.", "A partly filled 5f shell has several states in r²SCAN, and a calculation can end in one that is up to 0.1 eV per atom above the lowest, with another gap and another ranking of the magnetic orders.", "The moments on neptunium are the spins alone, without the orbital moment, which opposes the spin and is usually as large or larger. The real moments on neptunium, and their order, may be quite different, or they may vanish.", "r²SCAN puts the filled 5f levels of neptunium too high and the empty ones too low, so the real gap may be much wider than r²SCAN's.", "With spin–orbit coupling a gap in r²SCAN is usually too narrow, so it needn't be nearer the real one than the gap without."], "caution": "Some of these results are doubtful; see the notes after them.", "structure": {"cell": {"a": 5.86, "b": 9.719, "c": 3.54}, "sites": [["Gd", "4g", 0.0676, 0.3222, 0], ["Np", "2b", 0, 0, 0.5], ["N", "4g", 0.2285, 0.0467, 0], ["N", "4h", 0.1384, 0.809, 0.5]], "relaxed_in": "r²SCAN", "starting_structure": "a guess, made by putting other elements into another crystal's structure, and relaxing or resizing it with learned potentials"}, "values": {"magnetic_order": "antiferromagnetic", "kind_of_order_is_decided_in_this_method": true, "net_moment_μB_per_formula_unit": 0.0, "site_moments_μB": {"Gd": [6.88, -6.88], "Np": [1.03, -1.03], "N2": [0.05, -0.05]}, "with_spin_orbit": {"sizes_of_spin_moments_μB": {"Gd": 6.85, "Np": 0.94}}, "without_it_on_the_same_k_points": {"sizes_of_spin_moments_μB": {"Gd": 6.88, "Np": 1.03}}, "list_of_orders": [{"order": "the ground state's order (spins opposed in all of the Np–Np pairs at 3.54 Å, none at 5.67 Å, none of the Gd–Gd pairs at 3.25 Å and all at 3.54 Å)", "energy_meV_per_magnetic_atom": -0.8}, {"order": "spins opposed in all of the Np–Np pairs at 3.54 Å, none at 5.67 Å, none of the Gd–Gd pairs at 3.25 Å and 2/3 at 3.54 Å", "energy_meV_per_magnetic_atom": -0.5}, {"order": "parallel spins", "energy_meV_per_magnetic_atom": 0}, {"order": "Gd opposed to Np", "energy_meV_per_magnetic_atom": 4.2}]}, "ground_state": {"method": "r²SCAN", "program": "dft", "energy_above_hull_meV_per_atom": 0}, "notes_on_the_results": {"notes": ["By their coarse meshes of k-points, the list's energies can be several meV off.", "Np spins are opposed in all of the Np–Np pairs at 3.54 Å. Gd spins are parallel out to 3.25 Å, and opposed in all of the Gd–Gd pairs at 3.54 Å and in all at 4.80 Å.", "This is the lowest state found from 27 collinear starts. The list's distances and energies, per Gd or Np atom, are from rougher runs with fewer k-points, on the structure relaxed from parallel spins. With the full k-points, and relaxed only where that promised a gain, this state lies 0.8 meV per Gd or Np atom below parallel spins. Relaxing this order promised next to no gain, so its structure is the one to which the parallel start relaxed. The list leaves out further states, from +0.8 up.", "The ground state's band edges weren't searched for again with spin–orbit coupling, so its gap with that may be too wide."]}}